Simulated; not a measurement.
{"formula": "La4AuSeS2", "space_group": "P2/m", "property": "optical response and colour of a metal", "method": {"name": "r²SCAN+rVV10", "program": "dft", "known_error": "In our tests on 21 metals, its reflectance near 633 nm missed the measured one by 4 percentage points in the median, but by 19 to 28 in copper, TiN and AuAl₂, and in an earlier test by 38 in VN."}, "notes": ["The spectrum is that of independent particles, without local fields or spin–orbit coupling. The free electrons' damping isn't calculated, but taken as 0.1 eV. The transitions between bands are smeared by 0.1 eV, and their lifetimes, which would smooth peaks and dips, are left out.", "A reflectance is a flat surface's at normal incidence, and the colour is that of its mirror reflection in daylight. They and ε are means over polarisations. The film is free-standing and has that mean ε, and the sunlight is AM1.5G. The sphere is far smaller than the wavelength, and a value for a range is a mean over photon energy. The dip is the lowest clear local minimum from 390 to 750 nm, and its place is only rough.", "r²SCAN+rVV10 misplaces the f levels of La, so the transitions from or to them are unreliable.", "The lowest plasmon is taken as the first energy at which ε₁ rises through zero with an ε₂ under 2, or under 5 if that zero is sharp. The strongest peak of energy loss can lie far higher. Over 8 eV ε₁ often grazes zero, so the plasmon can be many eV wide, and another zero could have counted. Its energy hasn't been tested against measurement."], "values": {"unscreened_plasma_energy_of_free_electrons_eV": 2.76, "least_unscreened_plasma_energy_over_polarisations_eV": 2.44, "polarisation_of_plasmon_and_onset": "in the direction in which the crystal conducts best", "lowest_plasmon_eV": 11.74, "interband_onset_eV": null, "reflectance_percent": {"450 nm": 16, "550 nm": 27, "633 nm": 54, "650 nm": 56}, "permittivity_at_633_nm": {"ε1": -3.7, "ε2": 4.8}, "dip_in_reflectance": {"wavelength_nm": 460, "reflectance_percent": 16}, "interband_ε2": {"0.5 eV": 44, "0.75 eV": 32, "1 eV": 29, "1.25 eV": 20, "1.5 eV": 13, "2 eV": 4.3, "3 eV": 3.6, "5 eV": 6.1}, "plasmonic_quality_−ε1/ε2_at_633_nm": 0.77, "colour_CIELAB": {"L*": 63, "a*": 20, "b*": 26, "C*": 33}, "sunlight_absorbed_by_an_opaque_piece_percent": 51, "daylight_through_a_10_nm_film_percent": 69, "width_of_hyperbolic_range_eV": 0.0, "absorption_of_a_small_sphere_in_water_um2_per_um3": {"400 to 700 nm": 28, "700 to 1350 nm": 9.4}, "mean_interband_ε2_from_800_to_2500_nm": 26}, "structure": {"cell": {"a": 7.398, "b": 4.208, "c": 7.389, "beta": 109.37}, "sites": [["La", "2m", 0.2478, 0, 0.7351], ["La", "2n", 0.2541, 0.5, 0.2608], ["Au", "1a", 0, 0, 0], ["Se", "1e", 0.5, 0.5, 0], ["S", "1f", 0, 0.5, 0.5], ["S", "1g", 0.5, 0, 0.5]], "relaxed_in": "r²SCAN+rVV10", "starting_structure": "a calculated one from the Alexandria database"}, "ground_state": {"method": "r²SCAN+rVV10", "program": "dft", "energy_above_hull_meV_per_atom": 52, "magnetic_order": "none"}, "notes_on_the_results": {"notes": ["The free electrons' plasma energy is 2.76 eV (3.3 at 46° from a, 2.5 at 27° from c and 2.4 along b). The plasmon is given for light polarised in the direction in which the crystal conducts best. That polarisation's ε₁ first rises through zero at 2.30 eV, but with an ε₂ of 3.2 that is too damped to count as a plasmon. With such a loss a zero counts only if its width is under a fifth of its energy, and this one's width is 0.83 eV. The lowest zero that is sharp, or has little loss, is the plasmon at 11.74 eV.", "Up to 8 eV, the mean ε₂ of the transitions between bands has a local peak of 8.8 at 5.5 eV. For light polarised in the direction in which the crystal conducts best, the ε₂ of the transitions between bands is already over 1 at 0.3 eV, the lowest energy that is looked at, so no onset is given. A clear window, in which it stays under 1 just above the plasmon, is looked for only where the plasmon lies under 5 eV.", "At 633 nm, depending on the polarisation, the reflectance runs from 50 to 58%, a contrast of 8 points.", "Between 0.5 and 5 eV, a small sphere of it in water absorbs with its most prominent peak at 2.06 eV, where its cross-section for each volume is 51 μm² per μm³ and ε is −2.8 + 3.6i for the polarisation that absorbs most. The sphere's plasmon needs ε₁ near −3.5 and a small ε₂.", "From 0.3 eV, the lowest energy that is looked at, to 1.11 eV, ε₁ is negative for one polarisation and positive for another, and that is the widest of several such stretches. But to count as hyperbolic it has to be larger in size than ε₂ in both, and no such range is 0.05 eV wide. Within that stretch it comes nearest at 0.82 eV, where ε is −20 + 42i along b and 15 + 32i at 31° from c."]}, "run_times": {"this_property": ["r²SCAN+rVV10 single point with independent-particle optics (8 atoms, 250 k-points, 154 bands, k·p interpolation between the k-points): 43 s on 16 vCPUs (AMD EPYC)."]}}